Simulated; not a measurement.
{"formula": "InAl2N3", "space_group": "Cmc2_1", "property": "surface energy and band edges", "of": {"face": "(1 1 0)", "termination": "InAlN, with N at 0.15 Å beneath it as cut"}, "method": {"name": "r²SCAN on a slab, with HSE06 for the band edges that are marked so", "program": "dft", "known_error": "In our tests on ten faces, ionisation energies were on average 0.4 eV off in HSE06 and 0.8 in r²SCAN, and up to 1.1 and 1.7 too low (MgO), and seven faces' affinities 0.3 and 0.4 eV off on average, and up to 0.9 and 1.2; the surface energy is untested."}, "notes": ["The band edges are the crystal's own, and leave out the face's states in the gap.", "The cut breaks 6.8 Al–N (1.89 Å) and 6.8 In–N (2.17 Å) bonds per nm², for the two new faces together.", "The slab is bare and stoichiometric. A learned potential (PET-OMat) chose its cut and starting positions, from which r²SCAN relaxed it, with its middle held. A reconstruction may have been missed.", "The remaining notes are on the crystal's structure and ground state.", "The gap in r²SCAN is typically 20 to 30% too narrow, by our tests."], "values": {"surface_energy_J_per_m2": 2.05, "ionisation_energy_eV": 5.83, "electron_affinity_eV": 3.09, "ionisation_energy_hse06_eV": 6.27, "electron_affinity_hse06_eV": 2.76, "gap_at_face_eV": 2.16, "filled_surface_states_above_valence_top_eV": 0.31, "empty_surface_states_below_conduction_bottom_eV": 0.27, "tensile_surface_stress_averaged_over_directions_N_per_m": 0.0, "outer_atoms_move_out_from_slab_middle_A": {"In": -0.07, "N": -0.02, "Al": -0.25}}, "structure": {"cell": {"a": 9.76, "b": 5.612, "c": 5.199}, "sites": [["In", "4a", 0, 0.178, 0], ["Al", "8b", 0.1717, 0.3368, 0.4945], ["N", "4a", 0, 0.2014, 0.5799], ["N", "8b", 0.185, 0.3514, 0.13]], "relaxed_in": "r²SCAN", "starting_structure": "a calculated one from the Materials Project", "slab": {"atoms": 60, "thickness_A": 24.3, "surface_cell": {"a": 5.2, "b": 5.63, "gamma": 90.0}}}, "ground_state": {"method": "r²SCAN", "program": "dft", "energy_above_hull_meV_per_atom": 8, "magnetic_order": "none"}, "run_times": {"this_property": ["The learned potential PET-OMat, first guess at the structure, which DFT may not use (12 atoms): 10 s on 4 vCPUs (Intel Xeon).", "The learned potential PET-OMat, screening and relaxations of candidate slabs, 4 runs (at most 128 atoms): from 52 s (1 face) to 7.7 min (12 faces) on 16 vCPUs (AMD EPYC), summing to 11 min.", "r²SCAN relaxation in a fixed cell, 3 runs (cell with vacuum): from 40 s (36 atoms, 12 k-points, 4 steps) to 83 s (48 atoms, 8 k-points, 5 steps) on 4 vCPUs (Intel Xeon), summing to 3.3 min.", "r²SCAN relaxation in a fixed cell, 3 runs (cell with vacuum): from 21 s (60 atoms, 12 k-points, 4 steps) to 28 s (72 atoms, 8 k-points, 5 steps) on 16 vCPUs (AMD EPYC), summing to 74 s.", "r²SCAN single point, 11 runs: from 7 s (12 atoms, 80 k-points) to 68 s (48 atoms, 12 k-points, cell with vacuum) on 4 vCPUs, summing to 5.8 min.", "r²SCAN single point, 6 runs: from 13 s (12 atoms, 1,300 k-points) to 41 s (36 atoms, 100 k-points, cell with vacuum) on 16 vCPUs (AMD EPYC), summing to 2.5 min.", "r²SCAN single point with band energies, 3 runs (cell with vacuum): from 49 s to 51 s (both of those: 60 atoms, 16 k-points, bands at 28 k-points) on 16 vCPUs (AMD EPYC), summing to 2.5 min.", "r²SCAN single point with band energies, 2 runs (12 atoms, bands at 1 k-point): 6 s (60 k-points) and 7 s (64 k-points) on 4 vCPUs (AMD EPYC).", "HSE06 single point with band energies (12 atoms, 64 k-points, bands at 1 k-point): 13 s on 16 vCPUs (Intel Xeon).", "HSE06 single point, 3 runs (cell with vacuum): from 1.9 min (36 atoms, 9 k-points) to 6.7 min (48 atoms, 6 k-points) on 16 vCPUs (AMD EPYC), summing to 11 min.", "Together these used 8.3 vCPU-hours.", "These runs were for 4 cuts of its faces together."]}}